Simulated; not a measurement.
{"formula": "SrCuBe2F8", "space_group": "C2/m", "property": "relaxed structure and formation energy", "method": {"name": "r²SCAN", "program": "dft", "known_error": "On oxides and halides in our tests, it missed measured formation enthalpies by 0.07 eV per atom and volumes by 1% on average. Its competing phases and elements may have used any of our builds. Put on one zero, their energies agreed within 0.13 meV per atom in nine of ten, but about one magnetic run in fifty ended in another state."}, "notes": ["A learned potential took the relaxation's first steps, and DFT finished it. No distortion of lower symmetry was looked for, except any that an order of spins or orbitals brings, so the crystal may be unstable against one.", "The hull is built from a list of measured and predicted phases of these elements, in the same method. Most of those were relaxed by a learned potential and then loosely by DFT, which in a few left the potential's cell as it was.", "In our tests the cohesive energies of 22 transition metals missed by 0.4 eV per atom on average, and a compound carries its elements' errors in proportion.", "A label such as F1 counts that element's sites, in the structure's order.", "The formation energy is relative to fcc Sr (ferromagnetic in r²SCAN, unlike the real metal; the moments lower that metal by about 8 meV per Sr atom), fcc Cu, hcp Be and F₂ molecules.", "Our list of phases has no other structure of this formula, so none was compared.", "r²SCAN can choose the wrong magnetic order, or give one to a crystal that really has none."], "caution": "Some of these results are doubtful; see the notes after them.", "values": {"formation_energy_eV_per_atom": -3.254, "energy_above_hull_meV_per_atom": 44, "cohesive_energy_eV_per_atom": 4.95, "band_gap_eV": 1.41, "gap_is_direct": false, "least_direct_gap_eV": 1.43, "density_g_per_cm3": 3.57, "volume_Å3_per_atom": 12.47, "magnetic_order": "ferromagnetic", "kind_of_order_is_decided_in_this_method": false, "net_moment_μB_per_formula_unit": 1.0, "dimensions_of_bonding": 3, "is_polar": false, "nearest_neighbours_Å": {"Be–F": 1.54, "Cu–F": 1.85, "Sr–F": 2.48}, "neighbours": {"Sr": "10 F (6 at 2.48 and 4 at 3.09 Å)", "Cu": "6 F (2 at 1.85 and 4 at 2.11 Å, the nearest two 180° apart) [CuF₆ octahedron, uneven bonds, angles 81 to 99°]", "Be": "4 F (1 at 1.54 and 3 at 1.55 Å) [BeF₄ tetrahedron, angles 106 to 117°]", "F1": "1 Be at 1.54 Å and 1 Cu at 1.85 Å", "F2": "1 Be at 1.55 Å and 3 Sr (1 at 2.48 and 2 at 3.09 Å)", "F3": "1 Be at 1.55 Å, 1 Cu at 2.11 Å and 1 Sr at 2.48 Å"}, "shortest_distances_of_other_pairs_Å": {"Cu–Be": 3.18, "Sr–Be": 3.41, "Sr–Cu": 3.67, "Be–Be": 3.99}, "lowest_mixture_of_other_formulas": [{"formula": "SrBeF4", "space_group": "P2_1/c", "share_of_atoms": 0.5, "formation_energy_eV_per_atom": -3.927, "structure_is_by_analogy": true}, {"formula": "BeF2", "space_group": "P3_121", "share_of_atoms": 0.25, "formation_energy_eV_per_atom": -3.503, "structure_is_from": "the Materials Project"}, {"formula": "CuF2", "space_group": "P2_1/c", "share_of_atoms": 0.25, "formation_energy_eV_per_atom": -1.833, "structure_is_from": "the Materials Project"}], "energy_above_that_mixture_meV_per_atom": 44}, "structure": {"cell": {"a": 7.714, "b": 5.305, "c": 7.35, "beta": 95.98}, "sites": [["Sr", "2a", 0, 0, 0], ["Cu", "2c", 0, 0, 0.5], ["Be", "4i", 0.3753, 0, 0.7243], ["F", "4i", 0.2403, 0, 0.5541], ["F", "4i", 0.3026, 0, 0.913], ["F", "8j", 0.0129, 0.2574, 0.2824]], "relaxed_in": "r²SCAN", "before_relaxation": {"source": "a calculated one from the Alexandria database", "space_group": "C2/m", "cell": {"a": 7.908, "b": 5.398, "c": 7.432, "beta": 95.42}, "sites": [["Sr", "2a", 0, 0, 0], ["Cu", "2c", 0, 0, 0.5], ["Be", "4i", 0.3691, 0, 0.727], ["F", "4i", 0.2356, 0, 0.5582], ["F", "4i", 0.2959, 0, 0.9143], ["F", "8j", 0.0209, 0.2588, 0.2804]]}}, "notes_on_the_results": {"notes": ["Another state ties with parallel spins, which are shown by convention.", "The lowest orders that were compared lie within 1 meV per magnetic atom of each other, so in this method the crystal would order only below about 10 K, if at all, unless other pairs of spins couple more strongly.", "Through its 10 F, Sr shares edges with 6 Sr, 2 Cu and 4 Be, and corners with 2 Be. Through its 6 F, Cu shares edges with 2 Sr, and corners with 6 Be. Through its 4 F, Be shares edges with 2 Sr, and corners with 1 Sr and 3 Cu.", "The magnetic order is undecided, since the lowest states are too close to rank with confidence.", "The gap depends on the order: in r²SCAN and on the same k-points, another state, with opposed spins and no net moment, has a gap that is 0.10 eV wider.", "The band gap is indirect, from the zone-boundary point k = (1, 0, −0.5) to the zone-boundary point k = (1, 0, 0). Both edges of the gap belong to the minority spin. The least direct gap within one spin lies at the zone-boundary point k = (1, 0, 0). Here k is in the reciprocal axes of the conventional cell.", "Without a U, the gap in r²SCAN of a compound with moments on an open d shell can be several times too narrow."]}, "run_times": {"relaxation_and_ground_state": ["The learned potential PET-MAD, first guess at the structure, which DFT may not use (12 atoms): 16 s on 4 vCPUs (Intel Xeon).", "r²SCAN single point, 10 runs: from 4 s (12 atoms, 48 k-points, light settings) to 19 s (24 atoms, 25 k-points, spin-polarised, light settings) on 4 vCPUs, summing to 2.1 min.", "r²SCAN single point, 4 runs (spin-polarised): from 6 s (24 atoms, 32 k-points, light settings) to 30 s (24 atoms, 128 k-points) on 16 vCPUs, summing to 60 s.", "r²SCAN relaxation (12 atoms, 64 k-points, spin-polarised, 6 steps): 8 s on 16 vCPUs (Intel Xeon).", "r²SCAN single point with band energies, 2 runs (12 atoms, 256 k-points, spin-polarised): 14 s (bands at 41 k-points) and 17 s (bands at 125 k-points) on 16 vCPUs (Intel Xeon).", "Together these used 36 vCPU-minutes."]}}